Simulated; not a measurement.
{"formula": "Ga3Sn", "space_group": "I4/mmm", "property": "electric field gradients and quadrupole couplings", "method": {"name": "r²SCAN", "program": "dft", "known_error": "In our tests on 74 crystals, 83 quadrupole couplings of various elements lay typically 10% from the measured ones, and within 25% four times in five, though small ones can be far off."}, "notes": ["The gradients are for atoms at rest. Vzz is the tensor's principal value of largest size. A coupling is the size of eQVzz/h, for the isotope's tabulated quadrupole moment Q (Stone, IAEA, INDC(NDS)-0833, 2021). A site's number counts its element's sites in the structure's order.", "Spin–orbit coupling is left out, which can move the gradients at and beside Sn. In our tests it moved some heavy elements' by next to nothing, and Bi's in Bi₂Se₃ by over half.", "The remaining notes are on the crystal's structure and ground state.", "r²SCAN puts grey tin, the reference for Sn, about 0.1 eV per atom too far below white tin, the metal (against the real difference in Mehl et al., arXiv:2010.07168). So a metal's formation energy can be about 0.1 eV too high for each Sn atom, as our fit to measured intermetallics also finds, with a wide scatter. That changes its energy above the hull only where elemental Sn is a competing phase."], "caution": "Some of these results are doubtful; see the notes after them.", "structure": {"cell": {"a": 4.108, "c": 9.794}, "sites": [["Ga", "2a", 0, 0, 0], ["Ga", "4d", 0, 0.5, 0.25], ["Sn", "2b", 0, 0, 0.5]], "relaxed_in": "r²SCAN", "starting_structure": "a calculated one from the Alexandria database"}, "values": {"sites": {"Ga1": {"Vzz_1e21_V_per_m2": 4.57, "asymmetry": 0.0, "Vzz_axis": "along c", "isotope": "69Ga", "quadrupole_coupling_size_MHz": 18.9, "highest_NQR_line_MHz": 9.44}, "Ga2": {"Vzz_1e21_V_per_m2": 2.6, "asymmetry": 0.0, "Vzz_axis": "along c", "isotope": "69Ga", "quadrupole_coupling_size_MHz": 10.8, "highest_NQR_line_MHz": 5.38}, "Sn": {"Vzz_1e21_V_per_m2": 7.83, "asymmetry": 0.0}}}, "ground_state": {"method": "r²SCAN", "program": "dft", "energy_above_hull_meV_per_atom": 197, "magnetic_order": "none"}, "notes_on_the_results": {"notes": ["By Löwdin's projections, Ga1's p orbital along the axis of Vzz holds 0.53 electrons, and the two across it 0.63 each on average; Ga2's p orbital along the axis of Vzz holds 0.53 electrons, and the two across it 0.59 each on average. These counts move charge from anions to cations, so they compare only between sites with like neighbours, and to about 0.03 electron. In our tests an imbalance of under 0.2 electron followed the gradient poorly.", "At Sn, a coarser mesh of k-points may change the gradient by up to a quarter, or by 0.04 × 10²¹ V/m² where it is small."]}, "run_times": {"this_property": ["r²SCAN single point with electric field gradients (4 atoms, 12,348 k-points): 10 s on 16 vCPUs (AMD EPYC).", "r²SCAN single point with electric field gradients (4 atoms, 4,800 k-points): 32 s on 4 vCPUs (Intel Xeon).", "r²SCAN single point (4 atoms, 3,200 k-points): 23 s on 4 vCPUs (Intel Xeon).", "Together these used 6.3 vCPU-minutes."]}}